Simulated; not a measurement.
{"formula": "CaLaY2Fe", "space_group": "P4/mmm", "property": "relaxed structure and formation energy", "method": {"name": "r²SCAN", "program": "dft", "known_error": "On magnetic metals in our tests, it missed measured formation enthalpies by 0.08 eV per atom and volumes by 2% on average. Its competing phases and elements may have used any of our builds. Put on one zero, their energies agreed within 0.13 meV per atom in nine of ten, but about one magnetic run in fifty ended in another state."}, "notes": ["A learned potential took the relaxation's first steps, and DFT finished it. No distortion of lower symmetry was looked for, except any that an order of spins or orbitals brings, so the crystal may be unstable against one.", "The hull is built from a list of measured and predicted phases of these elements, in the same method. Most of those were relaxed by a learned potential and then loosely by DFT, which in a few left the potential's cell as it was.", "In our tests the cohesive energies of 22 transition metals missed by 0.4 eV per atom on average, and a compound carries its elements' errors in proportion.", "The states at the Fermi level are averaged over about 0.1 eV.", "Our list of phases has no other structure of this formula, so none was compared.", "r²SCAN puts the magnetic metals Cr, Fe and Co too low in energy beside many of their compounds, so one that has been made can seem unstable, most of all where that element is among its competing phases. In our tests, the formation energies of CoSb, Co₂P, Zr₂Co, HfCo₂, FeGe, FeSi and Cr₃Si lay about 0.1 to 0.2 eV per atom above measured ones, but those of Pt's alloys with Cr or Fe (CrPt₃, FePt, FePt₃ and Fe₃Pt) lay about as far below.", "r²SCAN can give a metal moments that are too large, or that the real one lacks, and can choose the wrong order."], "caution": "Some of these results are doubtful; see the notes after them.", "values": {"formation_energy_eV_per_atom": 0.176, "energy_above_hull_meV_per_atom": 180, "cohesive_energy_eV_per_atom": 3.61, "band_gap_eV": 0.0, "states_at_fermi_level_per_eV_per_atom": 0.73, "unenhanced_sommerfeld_coefficient_mJ_per_K2_per_mol_of_atoms": 1.71, "density_g_per_cm3": 4.19, "volume_Å3_per_atom": 32.69, "magnetic_order": "antiferromagnetic", "kind_of_order_is_decided_in_this_method": true, "net_moment_μB_per_formula_unit": 0.0, "dimensions_of_bonding": 3, "is_polar": false, "nearest_neighbours_Å": {"La–Fe": 2.72, "Y–Fe": 2.74, "Ca–Y": 3.86}, "neighbours": {"Ca": "8 Y at 3.86 Å and 4 La at 3.88 Å [cuboctahedron]", "La": "2 Fe at 2.72 Å (180° apart), 8 Y at 3.86 Å and 4 Ca at 3.88 Å", "Y": "2 Fe at 2.74 Å (180° apart), 4 Ca at 3.86 Å, 4 La at 3.86 Å and 4 Y at 3.88 Å", "Fe": "2 La at 2.72 Å and 4 Y at 2.74 Å"}, "lowest_mixture_of_other_formulas": [{"formula": "Y", "share_of_atoms": 0.348}, {"formula": "Y6Fe23", "space_group": "Fm-3m", "share_of_atoms": 0.252, "formation_energy_eV_per_atom": -0.017, "structure_is_from": "the Materials Project"}, {"formula": "Ca", "share_of_atoms": 0.2}, {"formula": "La", "share_of_atoms": 0.2}], "energy_above_that_mixture_meV_per_atom": 180}, "structure": {"cell": {"a": 5.484, "c": 5.434}, "sites": [["Ca", "1a", 0, 0, 0], ["La", "1c", 0.5, 0.5, 0], ["Y", "2e", 0, 0.5, 0.5], ["Fe", "1d", 0.5, 0.5, 0.5]], "relaxed_in": "r²SCAN", "before_relaxation": {"source": "a calculated one from the Alexandria database", "space_group": "P4/mmm", "cell": {"a": 5.454, "c": 5.267}, "sites": [["Ca", "1a", 0, 0, 0], ["La", "1c", 0.5, 0.5, 0], ["Y", "2e", 0, 0.5, 0.5], ["Fe", "1d", 0.5, 0.5, 0.5]]}}, "notes_on_the_results": {"notes": ["The formation energy is relative to fcc Ca, double hcp La, hcp Y (ferromagnetic in r²SCAN, unlike the real metal; the moments lower that metal by about 40 meV per Y atom) and ferromagnetic bcc Fe.", "In its magnetic order, a distortion strains the crystal by up to 1.6%, which is averaged out in the structure that is given."]}, "run_times": {"relaxation_and_ground_state": ["The learned potential PET-OMat, first guess at the structure, which DFT may not use (5 atoms): 8 s on 4 vCPUs (AMD EPYC).", "r²SCAN single point, 19 runs: from 7 s (5 atoms, 200 k-points, light settings) to 43 s (10 atoms, 128 k-points, spin-polarised, light settings) on 4 vCPUs (Intel Xeon), summing to 7.2 min.", "r²SCAN single point, 4 runs (spin-polarised): from 18 s (10 atoms, 384 k-points) to 46 s (20 atoms, 64 k-points, light settings) on 16 vCPUs (AMD EPYC), summing to 1.9 min.", "r²SCAN relaxation (5 atoms, 250 k-points, spin-polarised, 5 steps): 34 s on 4 vCPUs (Intel Xeon).", "r²SCAN relaxation (10 atoms, 128 k-points, spin-polarised, 6 steps): 29 s on 16 vCPUs (AMD EPYC).", "r²SCAN single point with band energies (10 atoms, 384 k-points, bands at 113 k-points, spin-polarised): 45 s on 16 vCPUs (AMD EPYC).", "Together these used 82 vCPU-minutes."]}}